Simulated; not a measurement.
{"formula": "Cs2ThPo3", "space_group": "C2/m", "property": "Bader charges", "method": {"name": "r²SCAN+rVV10, with Bader's analysis of the density", "program": "our DFT code", "known_error": "In our tests on over 100 crystals, our DFT code's and VASP's mean charges of an element differed by 0.01 e in the median, and by about 0.3 e at most, in perchlorates, where our DFT code's match a calculation with all the electrons."}, "notes": ["A Bader charge is not an oxidation state: in a salt it's usually smaller, and in an alloy it also counts how the atoms share the space.", "Our own script averages the atoms' charges, and gives any maximum of the density on a bond between two like atoms of a non-metal or metalloid to those atoms.", "The values leave out spin–orbit coupling.", "The remaining notes are on the crystal's structure and ground state.", "Nearly all the compounds of Po from which the hull is built are copies of like elements' compounds, so a missing competing phase is likelier than usual.", "Without spin–orbit coupling, the gap in r²SCAN+rVV10 of a compound of Pb, Bi or Po can be far wider than the real one, as it is in PbTe and Bi₂Te₃.", "With spin–orbit coupling a gap in r²SCAN+rVV10 is usually too narrow, so it needn't be nearer the real one than the gap without."], "values": {"mean_charges_e": {"Cs": 0.74, "Th": 1.96, "Po": -1.14}, "mean_basin_volumes_Å3": {"Cs": 41.9, "Th": 26.4, "Po": 57.8}}, "structure": {"cell": {"a": 8.59, "b": 14.805, "c": 9.427, "beta": 107.71}, "sites": [["Cs", "2a", 0, 0, 0], ["Cs", "2d", 0, 0.5, 0.5], ["Cs", "4g", 0, 0.3525, 0], ["Th", "4h", 0, 0.1689, 0.5], ["Po", "4i", 0.1878, 0, 0.6979], ["Po", "8j", 0.2384, 0.1906, 0.292]], "relaxed_in": "r²SCAN+rVV10", "starting_structure": "a guess, made by putting other elements into another crystal's structure, with its cell estimated from like compounds, by learned potentials and a fit to DFT's volumes"}, "ground_state": {"method": "r²SCAN+rVV10", "program": "our DFT code", "energy_above_hull_meV_per_atom": 0, "magnetic_order": "none"}, "run_times": {"this_property": ["Our DFT code, r²SCAN+rVV10 single point with Bader charges (12 atoms, 84 k-points): 29 s on 16 vCPUs (Intel Xeon)."]}}